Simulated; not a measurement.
{"formula": "HfTiPd", "space_group": "I4mm", "property": "electric field gradients and quadrupole couplings", "method": {"name": "r²SCAN", "program": "our DFT code", "known_error": "In our tests on 74 crystals, 83 quadrupole couplings of various elements lay typically 10% from the measured ones, and within 25% four times in five, though small ones can be far off."}, "notes": ["The gradients are for atoms at rest. Vzz is the tensor's principal value of largest size. A coupling is the size of eQVzz/h, for the isotope's tabulated quadrupole moment Q (Stone, IAEA, INDC(NDS)-0833, 2021).", "Spin–orbit coupling is left out, which can move the gradients at and beside Hf. In our tests it moved some heavy elements' by next to nothing, and Bi's in Bi₂Se₃ by over half.", "The gradient at Pd is what is left of large parts that cancel. In our repeats of gradients over 0.3 × 10²¹ V/m² that passed our other checks, our DFT code's and VASP's sizes differed by over a quarter at 3 of 36 sites of Pd and 12 of 55 of Pt."], "caution": "Some of these results are doubtful; see the notes after them.", "structure": {"cell": {"a": 3.194, "c": 10.355}, "sites": [["Hf", "2a", 0, 0, 0], ["Ti", "2a", 0, 0, 0.3212], ["Pd", "2a", 0, 0, 0.6702]], "relaxed_in": "r²SCAN", "starting_structure": "a calculated one from the Open Quantum Materials Database"}, "values": {"sites": {"Hf": {"Vzz_1e21_V_per_m2": 7.24, "asymmetry": 0.0, "isotope": "177Hf", "quadrupole_coupling_size_MHz": 590, "highest_NQR_line_MHz": 126}, "Ti": {"Vzz_1e21_V_per_m2": 1.8, "asymmetry": 0.0, "Vzz_axis": "along c", "isotope": "49Ti", "quadrupole_coupling_size_MHz": 10.8, "highest_NQR_line_MHz": 2.3}, "Pd": {"Vzz_1e21_V_per_m2": -6.62, "asymmetry": 0.0, "isotope": "105Pd", "quadrupole_coupling_size_MHz": 106, "highest_NQR_line_MHz": 31.7}}}, "ground_state": {"method": "r²SCAN", "program": "our DFT code", "energy_above_hull_meV_per_atom": 18, "magnetic_order": "none"}, "notes_on_the_results": {"notes": ["At Hf and Pd, a coarser mesh of k-points may change the gradient by up to a quarter, or by 0.04 × 10²¹ V/m² where it is small.", "The remaining notes are on the crystal's structure and ground state.", "Another structure of this formula, one from Alexandria in space group P4/nmm, lies 5 meV per atom below the crystal."]}, "run_times": {"this_property": ["Our DFT code, r²SCAN single point with electric field gradients (3 atoms, 19,773 k-points): 24 s on 16 vCPUs (AMD EPYC).", "Our DFT code, r²SCAN single point with electric field gradients (3 atoms, 7,776 k-points): 40 s on 4 vCPUs (AMD EPYC).", "Together these used 9.1 vCPU-minutes."]}}